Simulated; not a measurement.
{"formula": "La3SeI7", "space_group": "P3m1", "property": "relaxed structure and formation energy", "method": {"name": "r²SCAN+rVV10", "program": "our DFT code", "known_error": "On layered crystals in our tests, it missed measured formation enthalpies by 0.08 eV per atom and volumes by 1.9% on average. Its competing phases and elements may have used any of our builds. Put on one zero, their energies agreed within 0.13 meV per atom in nine of ten, but about one magnetic run in fifty ended in another state."}, "notes": ["A learned potential took the relaxation's first steps, and DFT finished it. No distortion of lower symmetry was looked for, except any that an order of spins or orbitals brings, so the crystal may be unstable against one.", "The values with spin–orbit coupling rest on a further run, with no atom moved. All the others leave it out. In our tests on six compounds, our DFT code and VASP differed by 0.01 eV per atom on average in the coupling's effect on the formation energy.", "The hull is built from a list of measured and predicted phases of these elements, in the same method. Most of those were relaxed by a learned potential and then loosely by DFT, which in a few left the potential's cell as it was.", "A label such as I1 counts that element's sites, in the structure's order.", "Our list of phases has no other structure of this formula, so none was compared.", "The gap of a halide in r²SCAN+rVV10 is typically 25 to 35% too narrow, by our tests.", "With spin–orbit coupling a gap in r²SCAN+rVV10 is usually too narrow, so it needn't be nearer the real one than the gap without."], "structure": {"cell": {"a": 9.101, "c": 6.88}, "sites": [["La", "3d", 0.1597, 0.8403, 0], ["Se", "1a", 0, 0, 0.2057], ["I", "1b", "1/3", "2/3", 0.7282], ["I", "3d", 0.5004, 0.4996, 0.2474], ["I", "3d", 0.834, 0.166, 0.7275]], "relaxed_in": "r²SCAN+rVV10", "before_relaxation": {"source": "a calculated one from the Alexandria database", "space_group": "P3m1", "cell": {"a": 9.261, "c": 7.487}, "sites": [["La", "3d", 0.1591, 0.8409, 0], ["Se", "1a", 0, 0, 0.1828], ["I", "1b", "1/3", "2/3", 0.7521], ["I", "3d", 0.495, 0.505, 0.2292], ["I", "3d", 0.8361, 0.1639, 0.7514]]}}, "values": {"formation_energy_eV_per_atom": -1.767, "energy_above_hull_meV_per_atom": 94, "cohesive_energy_eV_per_atom": 4.09, "band_gap_eV": 2.99, "gap_is_direct": true, "least_direct_gap_eV": 2.99, "density_g_per_cm3": 4.66, "volume_Å3_per_atom": 44.87, "magnetic_order": "none", "formation_energy_with_spin_orbit_eV_per_atom": -1.754, "band_gap_with_spin_orbit_eV": 2.75, "least_direct_gap_with_spin_orbit_eV": 2.75, "dimensions_of_bonding": 2, "is_polar": true, "nearest_neighbours_Å": {"La–Se": 2.89, "La–I": 3.18}, "neighbours": {"La": "1 Se at 2.89 Å and 5 I (4 at 3.18 and 1 at 3.32 Å) [LaSeI₅ octahedron, angles 86 to 97°]", "Se": "3 La at 2.89 Å", "I1": "3 La at 3.32 Å", "I2": "2 La at 3.18 Å (96° apart)", "I3": "2 La at 3.18 Å (87° apart)"}, "lowest_mixture_of_other_formulas": [{"formula": "LaI3", "space_group": "Cmcm", "share_of_atoms": 0.849, "formation_energy_eV_per_atom": -1.773, "structure_is_from": "the Materials Project"}, {"formula": "La2Se3", "space_group": "Pnma", "share_of_atoms": 0.151, "formation_energy_eV_per_atom": -2.356, "structure_is_by_analogy": true}], "energy_above_that_mixture_meV_per_atom": 94}, "notes_on_the_results": {"notes": ["Through its 1 Se and 5 I, La shares edges with 4 La.", "The strongest bonds, judged by their lengths, form layers, and the shortest contact between those is I–I at 4.22 Å.", "The formation energy is relative to double hcp La, trigonal Se and solid I₂.", "No moments survive from a start with parallel spins.", "The band gap is direct, at Γ."]}, "run_times": {"relaxation_and_ground_state": ["The learned potential PET-MAD, first guess at the structure, which DFT may not use (11 atoms): 17 s on 4 vCPUs (AMD EPYC).", "Our DFT code, r²SCAN+rVV10 single point, 2 runs (11 atoms): 25 s (18 k-points) and 75 s (36 k-points, spin-polarised) on 4 vCPUs (Intel Xeon).", "Our DFT code, r²SCAN+rVV10 relaxation, 2 runs (11 atoms): 6 s (96 k-points, 2 steps) and 49 s (36 k-points, 8 steps) on 16 vCPUs.", "Our DFT code, r²SCAN+rVV10 single point with band energies (11 atoms, 36 k-points, bands at 50 k-points): 8 s on 16 vCPUs (AMD EPYC).", "Our DFT code, r²SCAN+rVV10 single point with band energies (11 atoms, 36 k-points, bands at 5 k-points): 38 s on 4 vCPUs (Intel Xeon).", "Our DFT code, r²SCAN+rVV10+SOC single point with band energies, 2 runs (11 atoms, 18 k-points): 35 s (with a search for the band edges over many further k-points) and 48 s (bands at 9 k-points) on 16 vCPUs (Intel Xeon).", "Together these used 49 vCPU-minutes."]}}